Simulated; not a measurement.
{"formula": "PdAsO4", "space_group": "Pnc2", "property": "effective masses", "method": {"name": "r²SCAN without spin–orbit coupling or phonons, as the bare bands' conductivity masses, averaged over each edge's carriers at 300 K", "program": "The DFT code and BoltzTraP2 26.3.1", "known_error": "Our tests don't cover masses that fail their checks, or that are from a gap under 0.1 eV."}, "notes": ["Carrier masses, by BoltzTraP2 on the DFT code's bands in r²SCAN without spin–orbit coupling, whose gap is 0.07 eV. They are averaged over the carriers in all of a band edge's valleys at 300 K, with one relaxation time. The figures in these notes are only a guide, and aren't given as values.", "The remaining notes are on the crystal's structure and ground state.", "r²SCAN can choose the wrong magnetic order, or give one to a crystal that really has none."], "caution": "Some of these results are doubtful; see the notes after them.", "structure": {"cell": {"a": 5.223, "b": 4.351, "c": 5.316}, "sites": [["Pd", "2a", 0, 0, 0], ["As", "2b", 0.5, 0, 0.2957], ["O", "4c", 0.2001, 0.2152, 0.26], ["O", "4c", 0.3594, 0.7493, 0.5354]], "relaxed_in": "r²SCAN", "starting_structure": "a calculated one from the Alexandria database"}, "values": {"electron_mass_mₑ": null, "hole_mass_mₑ": null}, "ground_state": {"method": "r²SCAN", "program": "dft", "energy_above_hull_meV_per_atom": 105, "magnetic_order": "antiferromagnetic"}, "notes_on_the_results": {"notes": ["Electrons: 2.31 mₑ along b, 2.38 along c and 9.49 along a, with a harmonic mean of 3.13. Their density-of-states mass, with all bands and valleys, is 5.19 mₑ. At the edge's own wavevector, the next band of its spin lies 0.45 eV higher. Among the states within 0.1 eV of the edge, that vertical distance falls to about 0.41 eV.", "Holes: 0.87 mₑ along a, 1.56 along b and 1.67 along c, with a harmonic mean of 1.25. Their density-of-states mass, with all bands and valleys, is 1.23 mₑ. At the edge's own wavevector, the next band of its spin lies 0.32 eV lower. Among the states within 0.1 eV of the edge, that vertical distance falls to about 0.21 eV.", "The magnetic cell is twice as large as the crystal's primitive cell. That folds the bands, so the next band can be the same one, brought from another wavevector.", "With a gap under 0.1 eV the masses are unsure, since a slight error in the levels could close it, or change a light mass greatly.", "The remaining notes are on the crystal's structure and ground state.", "Without a U, the gap in r²SCAN of a compound with moments on an open d shell can be several times too narrow."]}, "run_times": {"this_property": ["r²SCAN single point with band energies, 7 runs (24 atoms, 168 k-points, spin-polarised): from 15 s (bands at 1 k-point) to 1.8 min (bands at 320 k-points) on 16 vCPUs (AMD EPYC), summing to 6.8 min.", "BoltzTraP2, band interpolation and Boltzmann transport (24 atoms, 8 bands, 540 irreducible k-points): 16 s on 4 vCPUs (AMD EPYC).", "Together these used 1.8 vCPU-hours."]}}